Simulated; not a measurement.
{"formula": "ZnPaMo2O8", "space_group": "I-4", "property": "refractive index and optical absorption", "method": {"name": "r²SCAN+U by independent particles, moved to HSE06's gap, without excitons, local fields, phonons or spin–orbit coupling", "program": "dft", "known_error": "We have no test on magnets, and in our tests on 54 other crystals with direct gaps over 1.2 eV, it missed the refractive index measured below the gap by 3% on average."}, "notes": ["In a magnet one shift for all transitions is crude, and those within an ion's own shell, which colour many such crystals, are missing. With Pa, spin–orbit coupling could lower the edge by anything from almost nothing to about 1.2 eV, and no value from this spectrum is corrected for that. If p, d or f levels of Pa form a band edge, spin–orbit coupling mixes them, which can brighten a weak or forbidden transition, though not one that parity forbids. r²SCAN+U misplaces the f levels of Pa, so the transitions from or to them are unreliable.", "Spin–orbit coupling, which is left out, may change the gap and this spectrum.", "The onsets share the error of HSE06's gap. In our one test on a magnet of a 4d or 5d metal HSE06's gap was about 2 eV wider than the measured one, and in 44 magnetic insulators of 3d metals it missed by 0.7 eV on average.", "Coordinates of k are in the reciprocal axes of the conventional cell.", "The remaining notes are on the crystal's structure and ground state.", "Few compounds of Pa have been made, so a missing competing phase is likelier than usual.", "The gap in r²SCAN+U may be too narrow, but a U on Mo or W can also open a gap in a crystal that is really a metal.", "r²SCAN+U can choose the wrong magnetic order, or give one to a crystal that really has none."], "caution": "Some of these results are doubtful; see the notes after them.", "values": {"refractive_index_at_long_wavelengths": 2.55, "electronic_permittivity": 6.48, "refractive_index_at_589_nm": 2.68, "refractive_index_at_589_nm_by_polarisation": {"across c": 2.66, "along c": 2.72}, "birefringence_at_long_wavelengths": 0.007, "birefringence_at_589_nm": 0.061, "abbe_number": null, "onset_of_direct_absorption_at_1_per_μm_eV": 1.69, "onset_above_band_gap_eV": 0.31, "onset_of_direct_absorption_at_10_per_μm_eV": 2.76, "direct_absorption_at_589_nm_per_μm": 4.0, "efficiency_of_an_ideal_solar_cell_0.5_μm_thick_by_direct_absorption_percent": 21.7}, "structure": {"cell": {"a": 5.087, "c": 10.495}, "sites": [["Zn", "2a", 0, 0, 0], ["Pa", "2c", 0, 0.5, 0.25], ["Mo", "2b", 0, 0, 0.5], ["Mo", "2d", 0, 0.5, 0.75], ["O", "8g", 0.2082, 0.2427, 0.8474], ["O", "8g", 0.2128, 0.7641, 0.4072]], "relaxed_in": "r²SCAN+U (U = 2.7 eV on Mo)", "starting_structure": "a calculated one from the Alexandria database"}, "ground_state": {"method": "r²SCAN+U", "program": "dft", "energy_above_hull_meV_per_atom": 136, "magnetic_order": "ferromagnetic"}, "notes_on_the_results": {"notes": ["Every transition is moved up by 0.47 eV, which makes the least direct gap 1.63 eV, as in HSE06. The band gap in HSE06 is 1.38 eV, and without phonons nothing is absorbed between the two.", "The transition across r²SCAN+U's least direct gap, at a point near k = (0.53, 0.31, 0), is weak: its Kane energy 2|p|²/m is 0.02 eV, as a mean over polarisations (0.02 across c and 0.03 along c). No transition at that point up to 3.0 eV higher has a mean Kane energy of 1 eV.", "The polarisations' onsets lie close together: their spread, from where one reaches 1 per μm to where all do, is 0.04 eV.", "Up to 9 eV, the mean ε₂, smoothed by 0.1 eV, has peaks of 1.4 at 1.9 eV, 2.9 at 3.4 eV, 5.5 at 4.9 eV and 7.0 at 7.5 eV.", "Light of 589 nm lies above the direct gap, so the index there is the real part of a complex one, which we haven't tested and which can change fast with the wavelength. The mean index rises by 0.1433 from 656 to 486 nm, for an Abbe number of 11.8, which doesn't count, since the crystal absorbs at or near those wavelengths.", "Sunlight (AM1.5G) offers 33.7 mA/cm² above the band gap of 1.38 eV, of which a film 500 nm thick on a mirror, with no reflection at its front, absorbs 22.1 by direct transitions. With only the radiative loss of a perfect absorber with that gap, a film's efficiency would be 21.7%.", "HSE06 can hold up moments and open a false gap in a compound of a 4d or 5d metal that is really a metal, as many ruthenates and molybdates are."]}, "run_times": {"this_property": ["HSE06 single point with band energies, 2 runs (12 atoms, 4×4×4 k-mesh, bands at 5 k-points, spin-polarised): 63 s to 2.2 min each on 16 vCPUs.", "PBEsol+U single point, 2 runs (12 atoms, 16 k-points, spin-polarised): 7 to 9 s each on 4 vCPUs (Intel Xeon).", "PBEsol+U search for the lowest filling of the orbitals (12 atoms, 16 k-points, spin-polarised, light settings): 85 s on 4 vCPUs (Intel Xeon).", "r²SCAN+U single point with independent-particle optics, 2 runs (12 atoms, 288 k-points, spin-polarised): 1.8 min (1 k-point for the optics, 38 empty bands) and 19 min (54 empty bands, k·p interpolation between the k-points) on 4 vCPUs (Intel Xeon).", "Together these used 2.3 vCPU-hours."]}}